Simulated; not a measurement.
{"formula": "YB4", "space_group": "P4/mbm", "property": "relaxed structure and ground state", "method": {"name": "PBE", "program": "dft", "in_general": "The crystal is relaxed with density functional theory in a plane-wave PAW code, using PBE, a GGA functional, with spin. DFT starts from a learned potential's guess (PET-MAD or PET-OMat) where that lies near the starting structure, and from the starting structure too where the guess goes far. A few collinear magnetic orders are tried wherever a moment survives, and the relaxation keeps the starting symmetry unless such an order lowers it. All this is at 0 K, for perfectly ordered crystals, without zero-point energy, spin–orbit coupling, a Hubbard U or long-range dispersion forces."}, "values": {"volume_Å3_per_atom": 10.14, "density_g_per_cm3": 4.33, "formation_energy_eV_per_atom": -0.601, "band_gap_eV": 0.0, "magnetic_order": "none"}, "structure": {"cell": {"a": 7.103, "c": 4.021}, "sites": [["Y", "4g", 0.1822, 0.6822, 0], ["B", "4e", 0, 0, 0.2031], ["B", "4h", 0.413, 0.913, 0.5], ["B", "8j", 0.0385, 0.1761, 0.5]], "relaxed_in": "PBE", "starting_structure": "a calculated one from the Materials Project", "before_relaxation": {"space_group": "P4/mbm", "cell": {"a": 7.104, "c": 4.019}, "sites": [["Y", "4g", 0.1823, 0.6823, 0], ["B", "4e", 0, 0, 0.203], ["B", "4h", 0.4128, 0.9128, 0.5], ["B", "8j", 0.0383, 0.1758, 0.5]]}}, "notes_on_the_results": {"notes": ["Relaxed YB₄: space group P4/mbm, 20 atoms in the primitive cell, 10.14 Å³ per atom, 4.33 g/cm³", "Neighbours: Y has 18 B at 2.73 to 3.07 Å and 5 Y (1 at 3.66 and 4 at 3.68 Å). B1 has 5 B (1 at 1.63 and 4 at 1.75 Å) and 4 Y at 2.73 Å. B2 has 3 B (2 at 1.72 and 1 at 1.75 Å) and 6 Y (4 at 2.86 and 2 at 3.07 Å). B3 has 5 B (1 at 1.72, 2 at 1.75 and 2 at 1.81 Å) and 4 Y (2 at 2.74 and 2 at 2.82 Å).", "Formation energy: −0.601 eV per atom, from hcp Y (space group P6_3/mmc) and α-rhombohedral B (space group R-3m).", "Magnetism: no moments survive from a start with parallel spins.", "Band gap (PBE): none, so it is a metal. Its electrons could fill whole bands, but these overlap the next by at least 0.78 eV. The density of states at the Fermi level, averaged over about 0.1 eV, is 0.11 per eV per atom."]}, "run_times": {"this_calculation": ["PBE single point, 4 runs (20 atoms): from 5 s (48 k-points, spin-polarised) to 12 s (160 k-points, spin-polarised, light settings) on 4 vCPUs, summing to 34 s.", "PBE relaxation (20 atoms, 180 k-points, 5 steps): 4 s on 16 vCPUs (AMD EPYC).", "PBE single point with band energies (20 atoms, 216 k-points, bands at 115 k-points): 6 s on 16 vCPUs (AMD EPYC).", "Together these used 4.9 vCPU-minutes."]}}